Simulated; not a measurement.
{"formula": "La2Hf2O5Te2", "space_group": "I4/mmm", "property": "band gap", "method": {"name": "HSE06, without phonons or spin–orbit coupling, but for the values that name the coupling", "program": "dft", "known_error": "In our tests on 150 semiconductors to which it gave 1 to 4 eV, HSE06 missed the measured gap by 0.3 eV on average, and was up to about 1 eV too narrow in ionic ones."}, "notes": ["The change that spin–orbit coupling makes to the gap is from HSE06 made self-consistent with it.", "In our tests on 16 gaps under 4 eV, HSE06 with the coupling was 0.2 eV narrower than measured on average, and it can be 1 eV narrower in an ionic crystal.", "Coordinates of k are in the reciprocal axes of the conventional cell."], "structure": {"cell": {"a": 4.088, "c": 26.786}, "sites": [["La", "4e", 0, 0, 0.3509], ["Hf", "4e", 0, 0, 0.0719], ["O", "2a", 0, 0, 0], ["O", "8g", 0, 0.5, 0.0897], ["Te", "4e", 0, 0, 0.1998]], "relaxed_in": "r²SCAN+rVV10", "starting_structure": "a calculated one from the Alexandria database"}, "values": {"band_gap_eV": 2.04, "gap_type": "direct", "valence_top_at": "zone-boundary point k = (0, 0, 1)", "conduction_bottom_at": "zone-boundary point k = (0, 0, 1)", "least_direct_gap_eV": 2.04, "band_gap_with_spin_orbit_eV": 1.73, "least_direct_gap_with_spin_orbit_eV": 1.73}, "ground_state": {"method": "r²SCAN+rVV10", "program": "dft", "energy_above_hull_meV_per_atom": 104, "band_gap_eV": 1.62, "band_gap_with_spin_orbit_eV": 1.35, "magnetic_order": "none"}, "notes_on_the_results": {"notes": ["The valence bands are as high at Γ, to within 0.01 eV."]}, "run_times": {"this_property": ["HSE06 single point with band energies, 2 runs (11 atoms, bands at 1 k-point): 10 s (25 k-points) and 14 s (49 k-points) on 16 vCPUs (AMD EPYC).", "HSE06+SOC single point with band energies (11 atoms, 25 k-points, bands at 1 k-point): 51 s on 16 vCPUs (AMD EPYC).", "Together these used 20 vCPU-minutes."]}}